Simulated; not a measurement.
{"formula": "Y2TaIr3", "space_group": "P6_3/mmc", "property": "optical response and colour of a metal", "method": {"name": "r²SCAN", "program": "dft", "known_error": "In our tests on 21 metals, its reflectance near 633 nm missed the measured one by 4 percentage points in the median, but by 19 to 28 in copper, TiN and AuAl₂, and in an earlier test by 38 in VN."}, "notes": ["The spectrum is that of independent particles, without local fields or spin–orbit coupling. The free electrons' damping isn't calculated, but taken as 0.1 eV. The transitions between bands are smeared by 0.1 eV, and their lifetimes, which would smooth peaks and dips, are left out.", "A reflectance is a flat surface's at normal incidence, and the colour is that of its mirror reflection in daylight. They and ε are means over polarisations. The film is free-standing and has that mean ε, and the sunlight is AM1.5G. The sphere is far smaller than the wavelength, and a value for a range is a mean over photon energy.", "The lowest plasmon is taken as the first energy at which ε₁ rises through zero with an ε₂ under 2, or under 5 if that zero is sharp. The strongest peak of energy loss can lie far higher. Over 8 eV ε₁ often grazes zero, so the plasmon can be many eV wide, and another zero could have counted. Its energy hasn't been tested against measurement."], "structure": {"cell": {"a": 5.612, "c": 8.235}, "sites": [["Y", "4f", "1/3", "2/3", 0.0627], ["Ta", "2a", 0, 0, 0], ["Ir", "6h", 0.8274, 0.6548, 0.25]], "relaxed_in": "r²SCAN", "starting_structure": "a guess, made by putting other elements into another crystal's structure, and relaxing or resizing it with learned potentials"}, "values": {"unscreened_plasma_energy_of_free_electrons_eV": 3.38, "polarisation_of_plasmon_and_onset": "none, as they are those of the mean ε", "lowest_plasmon_eV": 14.43, "interband_onset_eV": null, "reflectance_percent": {"450 nm": 51, "550 nm": 52, "633 nm": 54, "650 nm": 53}, "permittivity_at_633_nm": {"ε1": 6.0, "ε2": 23}, "interband_ε2": {"0.5 eV": 76, "0.75 eV": 36, "1 eV": 21, "1.25 eV": 23, "1.5 eV": 21, "2 eV": 23, "3 eV": 18, "5 eV": 9.9}, "colour_CIELAB": {"L*": 77, "a*": 2, "b*": 2, "C*": 3}, "sunlight_absorbed_by_an_opaque_piece_percent": 45, "daylight_through_a_10_nm_film_percent": 22, "width_of_hyperbolic_range_eV": 0.0, "absorption_of_a_small_sphere_in_water_um2_per_um3": {"400 to 700 nm": 12, "700 to 1350 nm": 5.5}, "mean_interband_ε2_from_800_to_2500_nm": 31}, "ground_state": {"method": "r²SCAN", "program": "dft", "energy_above_hull_meV_per_atom": 0, "magnetic_order": "none"}, "notes_on_the_results": {"notes": ["The free electrons' plasma energy is 3.38 eV (3.3 across c and 3.5 along c). The mean ε₁ first rises through zero at 1.06 eV, but with an ε₂ of 22 that is too damped to count as a plasmon. The lowest zero that is sharp, or has little loss, is the plasmon at 14.43 eV.", "The mean ε₂ of the transitions between bands is already over 1 at 0.3 eV, the lowest energy that is looked at, so no onset is given. A clear window, in which it stays under 1 just above the plasmon, is looked for only where the plasmon lies under 5 eV.", "At 633 nm, by axis, ε is 11 + 23i across c and −3.2 + 24i along c. Depending on the polarisation, it reflects 51% across c and 59% along c, a contrast of 8 points.", "The absorption of a small sphere of it in water has no strong, clear peak between 0.5 and 5 eV, but rises to 53 μm² per μm³ by 5 eV. The sphere's plasmon needs ε₁ near −3.5 and a small ε₂.", "From 1.77 eV to 2.44 eV, ε₁ is negative for one polarisation and positive for another, and that is the widest of several such stretches. But to count as hyperbolic it has to be larger in size than ε₂ in both, and no such range is 0.05 eV wide. Within that stretch it comes nearest at 2.20 eV, where ε is 7.4 + 22i across c and −3.8 + 18i along c."]}, "run_times": {"this_property": ["r²SCAN single point with independent-particle optics (12 atoms, 384 k-points, 216 bands, k·p interpolation between the k-points): 2.8 min on 4 vCPUs (AMD EPYC)."]}}